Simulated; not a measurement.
{"material": "P4₂/mnm V₈N(100) on P6₃/mmc PdTe(10-10)", "family": "joints between two conductors", "design": {"substrate": "PdTe", "film": "V8N", "fit": 1}, "method": "One abrupt interface between two stoichiometric slabs in vacuum, at 0 K, with the film strained to the substrate. Indices are on the axes of each space group's standard setting. Each crystal was relaxed beforehand in r²SCAN+rVV10 in VASP. The learned potential PET-MAD ranked its faces and endings, and with D3 chose the arrangement, and but for magnetic metals and some other magnets set the film's thinning and inner displacements and each slab's far face, which DFT holds as they are. r²SCAN+rVV10 in our DFT code (PAW, 480 eV, dipole correction) relaxed up to 6 Å on each side of the interface, and the same atoms of each slab alone, for up to three pairs of endings. The values are those of the pair with the highest work of separation less the cost of its two cuts, which is the potential's less what the bare slabs gain in DFT.", "check_against_measurements": {"summary": "The works were compared with published values for 30 pairs. The 6 pairs of solid elements, whose values rest on estimated surface energies, were 0.27 J/m² off (root mean square), but the 24 of a metal on a carbide, nitride or boride, mostly measured as liquid drops and then raised by 28% (the median by which the solid metals' calculated surface energies exceed their liquids' measured surface tensions), were 1.3 J/m² too high on average, and their differences hardly beat predicting none (1.15 against 1.26 J/m²). The work functions of 41 faces, nearly all of elements, were 0.31 eV off, and 0.11 eV too low on average. Works between other compounds, and the distance, are unchecked. About a fifth of the library was added after this comparison: most of its magnets, ordered alloys and semimetals, every crystal of over 24 atoms, and those with Pr, Nd or a noble gas.", "properties": {"work of separation": {"bar": "missed, with an error in a change of 1.18 J/m², against a bar of 0.45 and 1.44 for predicting no change", "least_change_taken_as_resolved": "1.45 J/m²"}, "contact potential": {"bar": "missed, with an error in a change of 0.41 eV, against a bar of 0.30 and 0.82 for predicting no change", "least_change_taken_as_resolved": "0.45 eV"}}}, "warnings": ["Nothing tests how far the two crystals would react in time, or whether this interface could be grown. Other faces, endings or oxygen contents can give very different values."], "substrate": {"formula": "PdTe", "space_group": "P6_3/mmc", "lattice_lengths_A": [4.17, 4.17, 5.708], "face": "(10-10)", "cells_in_the_ending": 1, "outer_planes_before_relaxing": "Te, Pd₂ at 1.2 Å, Te at 2.4 Å", "on_the_relaxed_bare_face": "each element's outermost atom lies at a depth of 0.0 Å for Te and 1.2 Å for Pd", "bare_work_function_eV": 4.96}, "film": {"formula": "V8N", "space_group": "P4_2/mnm", "lattice_lengths_A": [8.673, 8.673, 2.954], "face": "(100)", "cells_in_the_ending": 1, "outer_planes_before_relaxing": "V₂, V₂ at 0.4 Å, N at 1.4 Å, V₃ at 2.4 Å", "on_the_relaxed_bare_face": "each element's outermost atom lies at a depth of 0.0 Å for V and 1.4 Å for N", "note": "The lattice lengths are the unstrained crystal's, and the bare levels the strained film's.", "bare_work_function_eV": 5.01}, "fit": "2 cells of V₈N(100) on 2 of PdTe(10-10), with [001] along [0001], in 47.6 Å² and 86 atoms; the film is strained by −3.4% and −3.8% in the plane and +4.2% along its normal", "values": {"work_of_separation_J_per_m2": 3.04, "shortest_distance_across_A": 2.59, "contact_potential_eV": 0.06}, "standard_errors": {}, "definitions": {"work_of_separation_J_per_m2": "The energy to part the interface into two relaxed slabs, with the film still strained.", "shortest_distance_across_A": "The shortest distance between an atom of the substrate and one of the film.", "contact_potential_eV": "The film's work function less the substrate's, on the bare faces that join."}, "search": ["the learned potential PET-MAD, with D3's dispersion, relaxed 30 placings of 3 pairs of endings, and has a work of separation of 3.25 J/m² for this one", "PdTe ends, before relaxing and in one cell of its face, in Te, Pd₂ at 1.2 Å, Te at 2.4 Å", "V₈N ends, before relaxing and in one cell of its face, in V₂, V₂ at 0.4 Å, N at 1.4 Å, V₃ at 2.4 Å"], "other_endings": ["in the same DFT with V₈N ending in V₂, V₂ at 2.0 Å, V₂ at 2.2 Å (the cut goes through a plane of V₄, and leaves it partly filled, with V₂), which ranks 0.13 J/m² behind: contact potential −0.96 eV and work of separation 3.11 J/m², with a bare work function of 4.00 eV for V₈N and V–Pd nearest across (its joined cell's furthest atom, of Pd, moved 2.39 Å; less sure, for a rearranged joined cell)", "in the same DFT with V₈N ending in V₂, N at 1.0 Å, V₃ at 2.0 Å, V at 2.4 Å (the cut goes through a plane of V₃, and leaves it partly filled, with V₂), which ranks 0.86 J/m² behind: contact potential −0.86 eV and work of separation 2.41 J/m², with a bare work function of 4.10 eV for V₈N and V–Pd nearest across (its joined cell's furthest atom, of Te, moved 1.35 Å; less sure, for a rearranged joined cell and the start of a reaction or of mixing)"], "bonding": "shortest distance across 2.59 Å (V–Pd, the film's atom first); contacts within 1.17 times their covalent radii and 0.7 Å of both atoms' shortest: V–Pd 27.3 per nm² at 2.59–3.32 Å, V–Te 16.8 per nm² at 2.66–3.15 Å", "structure": {"cell_A": [[0.0, 5.708, 0.0], [-8.34, 0.0, 0.0], [0.0, 0.0, 40.32]], "symbols": "Te Pd Pd Te Te Pd Pd Te Te Pd Pd Te Te Pd Pd Te Te Pd Pd Te Te Pd Pd Te Te Pd Pd Te Te Pd Pd Te V V V V N V V V V V V V V N V V V V V V V V N V V V V V V V V N V V V V V V V V N V V V V V V V V N V V V V", "substrate_atoms": 32, "positions_from_the_learned_potential_A": [[-4.16, 1.41, 7.01], [-2.08, 0.01, 8.21], [-2.08, 2.82, 8.21], [-8.34, 4.27, 9.23], [-2.08, 1.42, 10.6], [-4.17, 5.69, 11.73], [-4.17, 2.86, 11.73], [-2.08, 4.28, 12.93], [-4.17, 1.43, 14.13], [-2.06, 0.01, 15.34], [-2.05, 2.88, 15.36], [-0.0, 4.3, 16.48], [-2.01, 1.47, 17.67], [-4.2, 0.04, 18.74], [-4.12, 2.65, 19.17], [-2.12, 4.35, 19.56], [-8.33, 1.41, 7.01], [-6.25, 0.01, 8.21], [-6.25, 2.82, 8.21], [-4.16, 4.27, 9.23], [-6.25, 1.42, 10.6], [-8.34, 5.69, 11.73], [-0.0, 2.86, 11.73], [-6.26, 4.28, 12.93], [-8.34, 1.43, 14.13], [-6.29, 0.02, 15.35], [-6.29, 2.87, 15.37], [-4.18, 4.29, 16.4], [-6.34, 1.46, 17.72], [-8.34, 0.16, 19.8], [-0.03, 2.75, 19.76], [-6.24, 4.3, 19.71], [-6.82, 1.4, 33.31], [-0.29, 2.82, 32.88], [-2.3, 1.39, 32.85], [-4.38, 2.83, 32.7], [-5.52, 1.4, 31.94], [-6.42, 2.83, 30.85], [-0.21, 1.4, 30.8], [-2.24, 2.82, 30.7], [-4.2, 1.4, 30.49], [-8.33, 2.83, 28.76], [-6.41, 1.4, 28.53], [-4.41, 2.82, 28.42], [-2.26, 1.4, 28.41], [-1.3, 2.83, 27.38], [-0.34, 1.4, 26.36], [-6.53, 2.83, 26.33], [-4.52, 1.4, 26.22], [-2.61, 2.83, 25.99], [-6.74, 1.41, 24.28], [-0.36, 2.84, 24.07], [-2.39, 1.41, 23.94], [-4.52, 2.82, 23.91], [-5.43, 1.4, 22.81], [-6.54, 2.83, 22.01], [-0.27, 1.43, 21.99], [-2.26, 2.77, 21.74], [-4.18, 1.33, 21.38], [-6.82, 4.25, 33.31], [-0.29, 5.68, 32.88], [-2.3, 4.25, 32.85], [-4.38, 5.68, 32.7], [-5.52, 4.25, 31.94], [-6.42, 5.68, 30.85], [-0.21, 4.25, 30.8], [-2.24, 5.68, 30.7], [-4.2, 4.25, 30.49], [-8.33, 5.68, 28.76], [-6.41, 4.25, 28.53], [-4.41, 5.68, 28.42], [-2.26, 4.25, 28.41], [-1.3, 5.68, 27.38], [-0.35, 4.25, 26.35], [-6.53, 5.68, 26.33], [-4.53, 4.25, 26.22], [-2.61, 5.68, 25.99], [-6.75, 4.26, 24.29], [-0.37, 5.68, 24.08], [-2.39, 4.25, 23.91], [-4.51, 5.69, 23.91], [-5.43, 4.25, 22.87], [-6.55, 5.68, 22.05], [-0.27, 4.26, 21.92], [-2.25, 0.04, 21.82], [-4.18, 4.29, 21.45]], "relaxed_positions_A": [[-4.16, 1.41, 7.01], [-2.08, 0.01, 8.21], [-2.08, 2.82, 8.21], [-8.34, 4.27, 9.23], [-2.08, 1.42, 10.6], [-4.17, 5.69, 11.73], [-4.17, 2.86, 11.73], [-2.08, 4.28, 12.93], [-4.17, 1.43, 14.13], [-2.05, -0.02, 15.36], [-2.05, 2.84, 15.35], [0.01, 4.26, 16.48], [-2.0, 1.41, 17.7], [-4.13, 0.14, 19.1], [-4.16, 2.81, 18.94], [-2.1, 4.27, 19.64], [-8.33, 1.41, 7.01], [-6.25, 0.01, 8.21], [-6.25, 2.82, 8.21], [-4.16, 4.27, 9.23], [-6.25, 1.42, 10.6], [-8.34, 5.69, 11.73], [-0.0, 2.86, 11.73], [-6.26, 4.28, 12.93], [-8.34, 1.43, 14.13], [-6.28, -0.01, 15.37], [-6.28, 2.84, 15.35], [-4.18, 4.27, 16.43], [-6.33, 1.43, 17.78], [-8.35, 0.16, 19.76], [0.04, 2.73, 19.76], [-6.22, 4.31, 19.81], [-6.8, 1.46, 33.38], [-0.28, 2.88, 32.95], [-2.28, 1.45, 32.92], [-4.36, 2.88, 32.77], [-5.5, 1.46, 32.01], [-6.4, 2.88, 30.92], [-0.2, 1.46, 30.87], [-2.22, 2.88, 30.77], [-4.18, 1.45, 30.56], [-8.31, 2.89, 28.83], [-6.39, 1.46, 28.6], [-4.39, 2.88, 28.5], [-2.24, 1.46, 28.48], [-1.28, 2.88, 27.45], [-0.32, 1.46, 26.45], [-6.5, 2.88, 26.4], [-4.51, 1.46, 26.28], [-2.61, 2.89, 26.07], [-6.74, 1.46, 24.34], [-0.35, 2.89, 24.15], [-2.35, 1.45, 24.02], [-4.47, 2.87, 23.96], [-5.41, 1.46, 22.88], [-6.53, 2.88, 22.11], [-0.26, 1.46, 21.99], [-2.24, 2.83, 21.87], [-4.17, 1.47, 21.42], [-6.8, 4.31, 33.38], [-0.28, 5.74, 32.95], [-2.28, 4.31, 32.92], [-4.36, 5.74, 32.77], [-5.5, 4.31, 32.01], [-6.4, 5.74, 30.92], [-0.2, 4.31, 30.87], [-2.22, 5.74, 30.77], [-4.18, 4.31, 30.56], [-8.31, 5.74, 28.83], [-6.39, 4.31, 28.6], [-4.39, 5.73, 28.5], [-2.24, 4.31, 28.48], [-1.28, 5.74, 27.45], [-0.32, 4.31, 26.45], [-6.5, 5.74, 26.4], [-4.52, 4.31, 26.3], [-2.61, 5.73, 26.07], [-6.76, 4.32, 24.35], [-0.35, 5.74, 24.15], [-2.34, 4.31, 23.99], [-4.46, 5.75, 23.95], [-5.43, 4.32, 22.96], [-6.54, 5.76, 22.11], [-0.23, 4.31, 21.92], [-2.25, 0.08, 21.84], [-4.18, 4.31, 21.54]], "largest_force_eV_per_A": 0.079}, "run_times": ["structure search with the learned potential PET-MAD and D3 (86 atoms): 165 s on 16 vCPUs (Intel Xeon).", "r²SCAN+rVV10 relaxation of a slab in our DFT code, 7 runs (32 to 86 atoms): 74 to 1,161 s each on 16 vCPUs (Intel Xeon).", "r²SCAN+rVV10 single point of a slab in our DFT code, 7 runs (32 to 86 atoms): 45 to 351 s each on 16 vCPUs (AMD EPYC, Intel Xeon)."]}